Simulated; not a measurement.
{"formula": "TaNi3", "space_group": "I4/mmm", "property": "shifts of the vibrations at Γ with pressure", "method": {"name": "harmonic modes at Γ, from force constants by perturbation theory in r²SCAN, in cells with 2% less and more volume, with the shape and atoms relaxed", "program": "The DFT code, with our own scripts for the modes and their slopes", "known_error": "In our only test on a metal, Sb, the slope was nearly twice the measured one, while in 14 insulators without moments, half of 62 measured slopes, all under 10 cm⁻¹ per GPa, were met within 0.4."}, "notes": ["A Grüneisen parameter is −d ln ν/d ln V, and a slope is that times the frequency over the bulk modulus, both at zero pressure and 0 K.", "In our tests, two codes' Grüneisen parameters differed by up to 0.15 for lines above 170 cm⁻¹, and mostly by up to 0.4 for those from 90 to 150, and none under 90 was compared. For a line near 90 cm⁻¹ that pressure softens fast, they were −5.9 and −4.4.", "The k-points can move a metal's low modes far: in our tests a denser mesh raised one by half in one metal, and made a large imaginary one real in another.", "The values leave out spin–orbit coupling."], "caution": "Some of these results are doubtful; see the notes after them.", "structure": {"cell": {"a": 3.599, "c": 7.416}, "sites": [["Ta", "2a", 0, 0, 0], ["Ni", "2b", 0, 0, 0.5], ["Ni", "4d", 0, 0.5, 0.25]], "relaxed_in": "r²SCAN", "starting_structure": "a measured one from the Crystallography Open Database"}, "values": {"highest_mode_slope_cm-1_per_GPa": 2.1, "highest_mode_gruneisen_parameter": 1.99, "least_gruneisen_parameter_of_modes_from_50_cm-1": 1.79, "modes": [{"frequency_cm-1": 164, "symmetry": "A2u", "allowed_in": "infrared", "gruneisen_parameter": 1.8, "slope_cm-1_per_GPa": 1.2, "kinetic_energy_and_motion": "Ni 60%, Ta 40%"}, {"frequency_cm-1": 186, "symmetry": "Eu", "allowed_in": "infrared", "gruneisen_parameter": 1.79, "slope_cm-1_per_GPa": 1.4, "kinetic_energy_and_motion": "Ni 58%, Ta 42%"}, {"frequency_cm-1": 218, "symmetry": "Eu", "allowed_in": "infrared", "gruneisen_parameter": 2.43, "slope_cm-1_per_GPa": 2.2, "kinetic_energy_and_motion": "Ni 92%"}, {"frequency_cm-1": 221, "symmetry": "B1g", "allowed_in": "Raman", "gruneisen_parameter": 2.08, "slope_cm-1_per_GPa": 1.9, "kinetic_energy_and_motion": "Ni 100%"}, {"frequency_cm-1": 239, "symmetry": "A2u", "allowed_in": "infrared", "gruneisen_parameter": 2.57, "slope_cm-1_per_GPa": 2.5, "kinetic_energy_and_motion": "Ni 90%"}, {"frequency_cm-1": 254, "symmetry": "Eg", "allowed_in": "Raman", "gruneisen_parameter": 1.99, "slope_cm-1_per_GPa": 2.1, "kinetic_energy_and_motion": "Ni 100%"}], "bulk_modulus_GPa": 243, "percent_change_of_axes_for_1_percent_of_volume": {"a": 0.33, "c": 0.34}}, "ground_state": {"method": "r²SCAN", "program": "dft", "energy_above_hull_meV_per_atom": 0, "magnetic_order": "none"}, "notes_on_the_results": {"notes": ["If it's really a metal, free electrons largely hide the infrared lines.", "A separate calculation of its harmonic spectrum, by frozen waves, found no imaginary mode at its own wavevectors."]}, "run_times": {"this_property": ["r²SCAN relaxation in a fixed cell, 7 runs (4 atoms, 4,500 k-points, 1 step): 7 to 16 s each on 16 vCPUs (AMD EPYC), summing to 62 s.", "r²SCAN DFPT Γ-point phonons with their ground state, 3 runs (4 atoms, 4,500 k-points): 3.5 to 5.1 min each on 16 vCPUs (AMD EPYC), summing to 12 min.", "Together these used 3.5 vCPU-hours."]}}